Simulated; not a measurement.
{"formula": "Cr2MnNi9", "space_group": "P4/mmm", "property": "electric field gradients and quadrupole couplings", "method": {"name": "r²SCAN", "program": "our DFT code", "known_error": "In our tests on 74 crystals, none a known magnet or with a U, 83 quadrupole couplings lay typically 10% from the measured ones, but small ones can be far off, and in four salts with nearly degenerate d orbitals Fe's Mössbauer splittings were mostly 1.6 to 3 times too large."}, "notes": ["The gradients are for atoms at rest. Vzz is the tensor's principal value of largest size. A coupling is the size of eQVzz/h, for the isotope's tabulated quadrupole moment Q (Stone, IAEA, INDC(NDS)-0833, 2021). A site's number counts its element's sites in the structure's order.", "The gradient at Ni1, Ni2, Ni3 and Ni4 is less sure than the known error says. In our repeats of gradients over 0.3 × 10²¹ V/m² that passed our other checks, our DFT code's and VASP's sizes differed by over a quarter at 17 of 48 sites of Ni and 12 of 44 of Ir, against 4% of all others.", "The gradients are those of the magnetic state, whose order, uneven filling of the orbitals or slight distortion can give a site a gradient or an asymmetry that the structure's symmetry forbids. Where it makes a site's atoms differ, the largest is given. An NQR line leaves out the hyperfine field of that order, which would split it.", "The remaining notes are on the crystal's structure and ground state.", "r²SCAN puts the magnetic metals Cr, Fe and Co too low in energy beside many of their compounds, so one that has been made can seem unstable, most of all where that element is among its competing phases.", "r²SCAN can give a metal moments that are too large, or that the real one lacks, and can choose the wrong order."], "caution": "Some of these results are doubtful; see the notes after them.", "values": {"sites": {"Cr": {"Vzz_1e21_V_per_m2": 0.38, "asymmetry": 0.0, "isotope": "53Cr", "quadrupole_coupling_size_MHz": 1.38, "highest_NQR_line_MHz": 0.689}, "Mn": {"Vzz_1e21_V_per_m2": 0.24, "asymmetry": 0.0, "Vzz_axis": "along c", "isotope": "55Mn", "quadrupole_coupling_size_MHz": 1.93, "highest_NQR_line_MHz": 0.58}, "Ni1": {"Vzz_1e21_V_per_m2": 1.34, "asymmetry": 0.0, "isotope": "61Ni", "quadrupole_coupling_size_MHz": 5.27, "highest_NQR_line_MHz": 2.63}, "Ni2": {"Vzz_1e21_V_per_m2": -0.79, "asymmetry": 0.32, "isotope": "61Ni", "quadrupole_coupling_size_MHz": 3.11, "highest_NQR_line_MHz": 1.58}, "Ni3": {"Vzz_1e21_V_per_m2": -0.8, "asymmetry": 0.0, "isotope": "61Ni", "quadrupole_coupling_size_MHz": 3.12, "highest_NQR_line_MHz": 1.56}, "Ni4": {"Vzz_1e21_V_per_m2": 0.26, "asymmetry": 0.64, "isotope": "61Ni", "quadrupole_coupling_size_MHz": 1.04, "highest_NQR_line_MHz": 0.552}}}, "structure": {"cell": {"a": 3.533, "c": 10.624}, "sites": [["Cr", "2g", 0, 0, 0.3335], ["Mn", "1a", 0, 0, 0], ["Ni", "1c", 0.5, 0.5, 0], ["Ni", "2e", 0, 0.5, 0.5], ["Ni", "2h", 0.5, 0.5, 0.3345], ["Ni", "4i", 0, 0.5, 0.1681]], "relaxed_in": "r²SCAN", "starting_structure": "a calculated one from the Alexandria database"}, "ground_state": {"method": "r²SCAN", "program": "our DFT code", "energy_above_hull_meV_per_atom": 24, "magnetic_order": "ferromagnetic"}, "notes_on_the_results": {"notes": ["At Mn, a coarser mesh of k-points changes the gradient by 12%.", "By Löwdin's projections, Mn's d orbitals hold 5.70 electrons, and dxy + dx²−y² − (dxz + dyz)/2 − dz² is +0.02, with z along the axis of Vzz. These counts move charge from anions to cations, so they compare only between sites with like neighbours, and to about 0.03 electron. A positive imbalance makes Vzz more positive, but uneven p orbitals, which aren't counted, often outweigh it.", "At Cr, Ni1, Ni2, Ni3 and Ni4, a coarser mesh of k-points may change the gradient by up to a quarter, or by 0.04 × 10²¹ V/m² where it is small."]}, "run_times": {"this_property": ["Our DFT code, r²SCAN single point with electric field gradients, 2 runs (12 atoms, spin-polarised): 44 s (726 k-points) and 65 s (1,352 k-points) on 16 vCPUs (AMD EPYC).", "Our DFT code, r²SCAN single point (12 atoms, 726 k-points, spin-polarised): 62 s on 16 vCPUs (AMD EPYC).", "Together these used 46 vCPU-minutes."]}}